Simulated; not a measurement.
{"formula": "Al5C3N", "space_group": "P6_3/mmc", "property": "point defect", "of": {"defect": "Si on N's site"}, "method": {"name": "HSE06 supercell at one k-point, with the atoms held where r²SCAN left them after a search in PBEsol, and corrected for its size", "program": "VASP 6.6.1, with our DFT code for the band gap and the permittivities, and pydefect 0.10.1 for the correction", "known_error": "Only two deep acceptors' levels were checked, which were 0.06 and 0.13 eV deeper than measured."}, "notes": ["Charges from +3 to −1 were calculated, in a supercell of 126 atoms whose images lie 8.8 Å apart. There, at one mean-value k-point, away from Γ, VASP relaxed 13 defect structures with PBEsol, and then, with r²SCAN, the best at each charge that the defect held. A relaxation stops, often at its first step in the second functional, once it is predicted to gain under 4 meV more in the first or 8 meV in the second, and that gain is counted. One that runs out of steps may have up to 50 meV left. The size correction (after Kumagai and Oba) uses a static permittivity of 14 to 25 by axis.", "VASP then ran HSE06 on six of the defect's structures and on the perfect cell, with the atoms held. Those are the states that were stable in r²SCAN or might become so, and the hybrid hasn't tested any other charge. The valence-band top is the perfect cell's highest level, moved by r²SCAN's step from its k-point to the true top, and the gap of 2.3 eV is HSE06's by our DFT code.", "Only the nearest neighbours are listed, so longer bonds may be left out.", "The remaining notes are on the crystal's structure and ground state.", "A measured crystal that otherwise matches it is reported with a distortion to a lower symmetry, which the calculated one lacks.", "The gap in r²SCAN is typically 20 to 30% too narrow, by our tests."], "caution": "Some of these results are doubtful; see the notes after them.", "values": {"host_band_gap_eV": 2.32, "stable_charges": [3, 2, 1, -1], "further_charges_may_be_stable": true, "transition_levels": [{"charges": "+3/+2", "above_valence_band_eV": 0.79, "below_conduction_band_eV": 1.53}, {"charges": "+2/+1", "above_valence_band_eV": 0.83, "below_conduction_band_eV": 1.48}, {"charges": "+1/-1", "above_valence_band_eV": 1.92, "below_conduction_band_eV": 0.39}]}, "structure": {"cell": {"a": 3.328, "c": 20.806}, "sites": [["Al", "2c", "1/3", "2/3", 0.25], ["Al", "4e", 0, 0, 0.1541], ["Al", "4f", "1/3", "2/3", 0.0479], ["C", "2a", 0, 0, 0], ["C", "4f", "1/3", "2/3", 0.14], ["N", "2b", 0, 0, 0.25]], "relaxed_in": "r²SCAN", "starting_structure": "a measured one from the Crystallography Open Database"}, "ground_state": {"method": "r²SCAN", "program": "our DFT code", "energy_above_hull_meV_per_atom": 47, "magnetic_order": "none"}, "notes_on_the_results": {"notes": ["As the Fermi level rises through the gap, the defect's charge goes from +3 to +2, then +1, then −1. (+3/+2) lies 0.79 eV above the valence-band top and 1.53 eV below the conduction-band bottom. (+2/+1) lies 0.83 eV above the valence-band top and 1.48 eV below the conduction-band bottom. (+1/−1) lies 1.92 eV above the valence-band top and 0.39 eV below the conduction-band bottom. It takes more than one electron at once, but there the charge 0 lies 0.07 eV higher, so near that a negative U isn't shown.", "Counting from the valence-band top, the study from r²SCAN's energies, in the same gap, has (+3/+2) at 0.84 eV; (+2/+1) at 0.95 eV; (+1/0) at 1.72 eV; (0/−1) unsettled at 2.22 eV. That study's energy at a charge of 0 isn't plain r²SCAN's, whose self-interaction tends to spread a carrier. The trapped electron's energy is taken from its orbital, as calculated in the same structure without that carrier. Not all of that study's levels are settled.", "At a charge of −1, it has 5 Al at 2.19 to 2.30 Å, where N had 5 Al at 1.92 to 2.00 Å. At a charge of +1, it has 1 C at 2.06 Å and 4 Al at 2.18 to 2.35 Å, where N had 5 Al at 1.92 to 2.00 Å (of which 1 Al is now 2.66 Å away), and lies 0.7 Å off the site, and one Al atom has moved 0.9 Å away from the defect's site. At a charge of +2, with one unpaired electron and 67% of the atoms' spin on two Al, one Si and two C, it has 2 C at 2.12 to 2.15 Å and 4 Al at 2.27 to 2.45 Å, where N had 5 Al at 1.92 to 2.00 Å (of which 1 Al is now 3.06 Å away), and lies 1.0 Å off the site, and one Al atom has moved 1.1 Å away from the defect's site. At a charge of +3, it has 2 C at 1.97 Å and 3 Al at 2.22 to 2.38 Å, where N had 5 Al at 1.92 to 2.00 Å (of which 2 Al are now 2.59 to 3.38 Å away), and lies 1.2 Å off the site, and one Al atom has moved 1.1 Å away from the defect's site.", "With self-interaction taken out, the study in r²SCAN traps an electron 0.59 eV from the conduction-band bottom, at a charge of 0. Methods can differ by half an eV or more on such a carrier, even on one structure.", "The charge +2 is stable by only 0.02 eV, which is within this method's error, so it may not be stable at all.", "The remaining notes are on the crystal's structure and ground state.", "The crystal's relaxation began in space group P6_3mc with 18 atoms in the primitive cell, and ended within 0.03 Å of the higher symmetry of space group P6_3/mmc."]}, "run_times": {"this_property": ["Our DFT code, r²SCAN single point (18 atoms, 98 k-points): 6 s on 4 vCPUs (AMD EPYC).", "Our DFT code, HSE06 single point with band energies (18 atoms, 98 k-points, bands at 1 k-point): 44 s on 16 vCPUs (AMD EPYC).", "Our DFT code, r²SCAN single point with band energies (18 atoms, 162 k-points, bands at 4 k-points): 10 s on 4 vCPUs (AMD EPYC).", "Our DFT code, r²SCAN DFPT Γ-point phonons, permittivity and Born charges with their ground state (18 atoms, 128 k-points, further k-points of its own for the field's response): 25 s on 16 vCPUs (AMD EPYC).", "pydefect, finite-size charge corrections, 21 runs: 2 to 9 s each on 4 vCPUs, summing to 69 s.", "Its runs, timed or not, include those on the perfect crystal, and the semilocal search for the defect's structures."]}}